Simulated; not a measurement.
{"formula": "CaYMgZn", "space_group": "P4mm", "property": "orbital make-up of the electronic states", "method": {"name": "r²SCAN, with Löwdin's projections of the states", "program": "our DFT code", "known_error": "In our tests on 61 crystals, our DFT code and VASP agreed within 0.05 eV on a centre and 1 point on a share nine times in ten, but another choice of orbitals often changes a share by 10 to 60% of itself, and typically moves a centre by 0.1 eV, or by 0.3 for an early metal's d and 0.7 for a metal's p."}, "notes": ["Our DFT code projects the states on free atoms' orbitals, made orthogonal by Löwdin's method, and our own script averages over energy, so counts and shares are approximate.", "A shell's centre is the mean energy of the middle 80% of its filled states, over all its element's atoms, and its marks are the means around their 10% and 90% points. Its count includes its share of the bonds, so a formally empty shell has one too.", "In our tests against measurement (in arXiv:1505.05245 and arXiv:2007.11150), r²SCAN put the d states of Zn and Cd 1.6 to 3.2 eV too high.", "Energies are from the Fermi level, and states are counted down to −17 eV. A shell may have gaps between its marks, so its centre is a mean and needn't be a level. Weight in a distant band can pull a mark far out, and the centre too.", "Densities of states are of both spins, and are converged to about 5%, except beside narrow peaks and in dips. Those at the Fermi level are averaged over about 0.1 eV, so beside a steep edge they take in its tail.", "The rest of the states lies in shells that aren't named, such as most elements' outer s, or in no orbital, as between the atoms. Most metals' empty p shells aren't projected on, so their neighbours' counts and shares take in part of that weight.", "The empty d shell of Ca is projected on for the shares, and not for the counts.", "The d shells of Ca and Y are wide enough to take in part of the neighbours' states, so their weight in the filled states and at the Fermi level can be too high."], "caution": "The crystal's structure or ground state is in some doubt; see the notes after the results.", "structure": {"cell": {"a": 3.685, "c": 7.752}, "sites": [["Ca", "1a", 0, 0, 0], ["Y", "1a", 0, 0, 0.4476], ["Mg", "1b", 0.5, 0.5, 0.7125], ["Zn", "1b", 0.5, 0.5, 0.2423]], "relaxed_in": "r²SCAN", "starting_structure": "a calculated one from the Alexandria database"}, "values": {"filled_shells": {"Y 4d": {"electrons_per_atom": 2.7, "centre_eV": -1.33, "lower_mark_eV": -3.7, "upper_mark_eV": -0.2}, "Zn 3d": {"electrons_per_atom": 10.0, "centre_eV": -7.13, "lower_mark_eV": -7.2, "upper_mark_eV": -7.1}}, "states_at_the_fermi_level_per_eV_per_atom": 0.68, "mean_states_per_eV_per_atom_in_ranges_from_the_fermi_level": {"−1.5 to 0 eV": 0.68, "−0.3 to 0 eV": 0.79, "0 to 0.3 eV": 0.63, "0 to 1.5 eV": 0.6}, "shares_at_the_fermi_level_percent": {"Y 4d": 37, "Ca 3d": 24, "the rest": 39}, "states_at_the_fermi_level_per_eV_per_atom_of_its_element": {"Ca 3d": 0.64, "Y 4d": 1.01, "Zn 3d": 0.01}}, "ground_state": {"method": "r²SCAN", "program": "our DFT code", "energy_above_hull_meV_per_atom": 41, "magnetic_order": "ferromagnetic", "kind_of_order_is_decided_in_this_method": false}, "notes_on_the_results": {"notes": ["Within 1.5 eV of the Fermi level the density of states, per eV and atom and averaged over about 0.1 eV, is highest (0.89) at −0.85 eV. It stays above half of that from −1.43 to +0.93 eV. Within 1.5 eV of the Fermi level it is lowest (0.41) at the lower end of that range.", "The remaining notes are on the crystal's structure and ground state.", "The magnetic order is undecided, since the lowest states are too close to rank with confidence. DFT often gives a metal weak moments that the real one lacks, so this one's may not be real."]}, "run_times": {"this_property": ["Our DFT code, r²SCAN single point with density of states, 6 runs (4 atoms, 2,916-point k-mesh for the density of states, spin-polarised): from 25 s (500 k-points) to 71 s (1,575 k-points) on 16 vCPUs (AMD EPYC), summing to 4.5 min.", "Of these, the runs added for the analysis of the shells (methods run: r²SCAN) used 34 vCPU-minutes.", "Of these, the runs added for the analysis of the Fermi level (methods run: r²SCAN) used 38 vCPU-minutes.", "A calculation may also rest on runs that weren't added for it."]}}